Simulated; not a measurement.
{"formula": "TlInSe2", "space_group": "I4/mcm", "property": "the gap in a hybrid whose share of exact exchange follows the crystal's screening", "method": {"name": "a dielectric-dependent hybrid, starting from the crystal as relaxed in r²SCAN+rVV10", "program": "dft", "run_in": "DD-r²SCANH with spin–orbit coupling", "in_general": "DD-r²SCANH is r²SCAN with a share 1/ε∞ of exact exchange at every range. Elements beyond Ni bring spin–orbit coupling, except beside some lanthanides. Zero-point motion, narrowing wide gaps by up to 1 eV, is omitted. Allowing for both, over 39 solids (Riemelmoser et al., 2026, Nat. Commun. 17, 8323) its mean error was 0.1 eV for gaps under 4.5 eV and 0.4 above. HSE06 rivals it only below 2 eV. The DFT code gives the permittivity and the levels, and our own scripts find the band edges among them.", "caveats": ["This hybrid has no fitted number, but its authors chose r²SCAN as its base by agreement with measured band gaps, and this crystal may have been among those compared."]}, "values": {"band_gap_by_DD-r²SCANH_in_eV": 1.21, "excess_of_the_least_direct_gap_over_the_band_gap_by_DD-r²SCANH_in_eV": 0, "electronic_permittivity_by_r²SCAN": 8.44}, "structure": {"cell": {"a": 8.06, "c": 6.859}, "sites": [["Tl", "4a", 0, 0, 0.25], ["In", "4b", 0, 0.5, 0.25], ["Se", "8h", 0.1736, 0.6736, 0]], "relaxed_in": "r²SCAN+rVV10", "starting_structure": "a measured one from the Crystallography Open Database"}, "notes_on_the_results": {"notes": ["The DFT code calculated the crystal as relaxed in r²SCAN+rVV10, with no atom moved, in the dielectric-dependent hybrid DD-r²SCANH, which here is r²SCAN with 11.9% exact exchange at every range.", "That share is the inverse of the electronic permittivity, which by perturbation theory in r²SCAN is 8.44, the mean of the principal values 8.14, 8.14 and 9.03.", "Band gap in DD-r²SCANH, with spin–orbit coupling: 1.21 eV, direct, at the zone-boundary point k = (1, 0, 0). Without the coupling the band gap is 1.44 eV. Here k is in the reciprocal axes of the conventional cell."]}, "run_times": {"this_calculation": ["r²SCAN DFPT permittivity and Born charges with their ground state (8 atoms, 5×5×5 k-mesh, 6×6×6 k-mesh for the field's response in a reduced basis): 2.3 min on 16 vCPUs (Intel Xeon).", "r²SCAN-based global hybrid single point (8 atoms, 4×4×4 k-mesh): 15 s on 16 vCPUs (AMD EPYC).", "r²SCAN-based global hybrid single point with band energies (8 atoms, 4×4×4 k-mesh, bands at 2 k-points): 32 s on 16 vCPUs (AMD EPYC).", "r²SCAN+SOC single point with band energies (8 atoms, 45 k-points, with a search for the band edges over many further k-points): 45 s on 16 vCPUs (AMD EPYC).", "r²SCAN-based global hybrid+SOC single point (8 atoms, 4×4×4 k-mesh): 2.6 min on 16 vCPUs (AMD EPYC).", "Together these used 1.7 vCPU-hours."]}}